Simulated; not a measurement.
{"formula": "YbHgPb", "space_group": "P6_3/mmc", "property": "Bader charges", "method": {"name": "r²SCAN, with Bader's analysis of the density", "program": "our DFT code", "known_error": "In our tests on over 100 crystals, our DFT code's and VASP's mean charges of an element differed by 0.01 e in the median, and by about 0.3 e at most, in perchlorates, where our DFT code's match a calculation with all the electrons."}, "notes": ["A Bader charge is not an oxidation state: in a salt it's usually smaller, and in an alloy it also counts how the atoms share the space.", "Our own script averages the atoms' charges, and gives any maximum of the density on a bond between two like atoms of a non-metal or metalloid to those atoms.", "Electrons between the atoms, as in an electride, count as an atom's unless the density has a maximum there.", "The values leave out spin–orbit coupling.", "The remaining notes are on the crystal's structure and ground state.", "A real form can lie above another if it is made at high pressure or temperature. DFT can also misrank two forms, as r²SCAN puts rutile above anatase, and hcp Co above bcc.", "r²SCAN binds trivalent Yb too weakly, by about 0.6 eV for each Yb atom beyond its usual error, and divalent YbCl₂ by 0.4, in our tests against measurement. It also puts Yb's filled 4f levels too high, which narrows the gap of a compound of divalent Yb or closes it."], "caution": "The crystal's structure or ground state is in some doubt; see the notes after the results.", "structure": {"cell": {"a": 5.083, "c": 7.201}, "sites": [["Yb", "2a", 0, 0, 0], ["Hg", "2c", "1/3", "2/3", 0.25], ["Pb", "2d", "1/3", "2/3", 0.75]], "relaxed_in": "r²SCAN", "starting_structure": "a calculated one from the Materials Project"}, "values": {"mean_charges_e": {"Yb": 1.3, "Hg": -0.75, "Pb": -0.54}, "mean_basin_volumes_Å3": {"Yb": 19.3, "Hg": 29.4, "Pb": 31.9}}, "ground_state": {"method": "r²SCAN", "program": "our DFT code", "energy_above_hull_meV_per_atom": 111, "magnetic_order": "none"}, "notes_on_the_results": {"notes": ["The remaining notes are on the crystal's structure and ground state.", "Another structure of this formula, one built by analogy with a form of EuHgPb, in space group P6_3mc, lies 77 meV per atom below the crystal.", "Spin–orbit coupling takes the ground state's density of states at the Fermi level from 0.74 to 1.58 per eV per atom. So large a change may come from a sharp peak, and is then unreliable."]}, "run_times": {"this_property": ["Our DFT code, r²SCAN single point with Bader charges (6 atoms, 700 k-points): 23 s on 4 vCPUs (AMD EPYC)."]}}